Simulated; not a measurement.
{"material": "amorphous Sn₅₇Ga₃₄Ge₉ oxide", "family": "amorphous oxide semiconductors", "design": {"base": "Sn", "second": "Ga", "second_percent": 34, "third": "Ge", "third_percent": 9, "fourth": null, "fourth_percent": 0}, "nominal_atomic_percent": {"Ga": 12.01, "Ge": 3.18, "O": 64.66, "Sn": 20.14}, "method": "The learned potential PET-MAD-S 1.6 cooled 6 melts of about 100 atoms (starting temperature 3300 to 4000 K) at 72 to 89 K/ps, with its pressure corrected to DFT's, to 45% of their starting temperature, and then to 300 K in a few ps. r²SCAN+rVV10 then relaxed each glass's atoms and volume at 0 K. Springs kept the hot anions from pairing. So fast a quench leaves more disorder than a real glass has, and the composition may really crystallise or unmix. VASP then calculated the cells in r²SCAN+rVV10 at one k-point, without spin. A cell counts as relaxed if no force is over 0.15 eV/Å. A learned potential proposes how the ions follow a strain or a field, and directions in which it slides are pinned. That can leave one cell's modulus a fifth too high. The moduli are Voigt's averages, an upper bound. Neighbours are counted within 1.32 times the cation's usual distance to its three nearest anions, and their means are over the cations. The mean bond length averages each kind of bond's median. The formation energy is from the elements' crystals and molecules, whose runs had their own cutoff and k-meshes, with no correction. The electrons' responses are plain r²SCAN's. ε∞ is from our DFT code, by perturbation theory on a 3×3×3 mesh, with the cells as VASP had relaxed them. The ions' part of κ is VASP's, with Born charges from a finite field at one k-point. The spectrum is VASP's, of independent electrons on a 3×3×3 mesh, with the empty bands raised by HSE06's shift. Tauc's line is fitted where α is 30,000 to 200,000 per cm, and no gap is given where it ends well below the cells' lowest transitions. The index is at 633 nm, from our DFT code's ε∞, with that spectrum's dispersion.", "check_against_measurements": {"summary": "Against measurements on dense films and bulk glasses of oxides and oxynitrides, this method's mean error, and its root-mean-square error in a change, were: density 1% low and 5% (45 cases); Young's modulus 18% low and 21% (29 cases); index 1% high and 3% (34 cases); dielectric constant κ 3% low and 37% (76 cases); Tauc gap 13% low and 23% (31 cases, and 1 with no value). Over amorphous materials of all sorts, they were 1% high and 2% for 50 bond lengths, and 1% high and 13% for 53 coordination numbers. No formation energy or thermal conductivity was compared. Those cases had ε∞ from VASP's finite field at one k-point, so the index and κ with our DFT code's ε∞ haven't been compared with measurements.", "properties": {"density": {"bar": "met", "least_change_taken_as_resolved": "12%"}, "Young's modulus": {"bar": "missed, with an error in a change of 21% (23% among films), against a bar of 11% and 64% for predicting no change", "least_change_taken_as_resolved": "26%"}, "refractive index": {"bar": "missed, with an error in a change of 4.1% among films, against a bar of 3.5% and 19% for predicting no change", "least_change_taken_as_resolved": "7%"}, "dielectric constant κ": {"bar": "missed, with an error in a change of 37% (45% among films), against a bar of 15% and 90% for predicting no change", "least_change_taken_as_resolved": "57%"}, "mean bond length": {"bar": "missed, with an error in a change of 2.7% among films, against a bar of 2% and 22% for predicting no change", "least_change_taken_as_resolved": "4%"}, "mean coordination number": {"bar": "missed, with an error in a change of 13% (15% among films), against a bar of 10% and 69% for predicting no change", "least_change_taken_as_resolved": "17%"}}}, "density_g_per_cm3": {"mean": 6.093, "standard_error": 0.052, "cells": 6}, "youngs_modulus_gpa": {"mean": 119.592, "standard_error": 3.22, "cells": 6}, "refractive_index": {"mean": 2.062, "standard_error": 0.014, "cells": 4}, "static_dielectric_constant": {"mean": 14.27, "standard_error": 0.493, "cells": 4}, "mean_coordination": {"mean": 5.493, "standard_error": 0.041, "cells": 6}, "mean_bond_length_angstrom": {"mean": 2.006, "standard_error": 0.003, "cells": 6}, "formation_energy_ev_per_atom": {"mean": -1.809, "standard_error": 0.004, "cells": 6}, "reuss_lower_bound_on_youngs_modulus_gpa": 107.008, "neighbours": {"Ga": {"O": {"number": 4.986, "median_distance_angstrom": 1.928}}, "Ge": {"O": {"number": 4.632, "median_distance_angstrom": 1.8}}, "O": {"Ga": {"number": 0.93, "median_distance_angstrom": 1.928}, "Ge": {"number": 0.228, "median_distance_angstrom": 1.8}, "Sn": {"number": 1.845, "median_distance_angstrom": 2.072}}, "Sn": {"O": {"number": 5.933, "median_distance_angstrom": 2.072}}}, "notes_on_the_results": {"remarks": ["HSE06's highest filled and lowest empty levels at Γ, which may be a defect's, lie 2.65, 2.59, 2.56, 2.43 eV apart in the cells. It puts the six levels on each side of the gap 1.16 eV further apart, on average, than r²SCAN does.", "No Tauc gap is given, since the fitted line ends below the cells' lowest transitions.", "The cells' own indices are 2.030, 2.099, 2.056, 2.063, and those cells' mean density is 6.088 g/cm³."]}, "run_times": ["r²SCAN response to a field in our DFT code, 4 runs (99 atoms): 26 to 32 s each on one H100."]}